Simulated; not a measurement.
{"formula": "Mn3Pd12Sb", "space_group": "P4/mmm", "property": "magnetocrystalline anisotropy and orbital moments", "method": {"name": "r²SCAN with spin–orbit coupling, in the projected form, by second variation, summed by tetrahedra", "program": "dft", "known_error": "On 20 ferromagnetic metals in our tests, given their measured structures and orders, it had the measured easy direction for 16 and the anisotropy constant within a factor of two for 10, but another order can reverse its sign. r²SCAN has no unique form for spins that can tilt. On 60 random magnets with small cells, in the DFT code but with smearing, older PAW data and coarser k-meshes, the spin–orbit part in its multicollinear form, which we trust less, differed from the projected form's by a median of 21%, and had the other sign for 6. In the projected form, second variation came within 10% of self-consistent runs for 56 of the 58 of those that had both."}, "notes": ["The anisotropy is for 0 K, and includes the dipolar energy. We haven't tested the orbital moments against measurements.", "An element's sites are numbered as they come in the structure.", "The remaining notes are on the crystal's structure and ground state.", "r²SCAN can give a metal moments that are too large, or that the real one lacks, and can choose the wrong order."], "caution": "The crystal's structure or ground state is in some doubt; see the notes after the results.", "values": {"anisotropy_constant_MJ_per_m3": -0.11, "anisotropy_energy_meV_per_magnetic_atom": -0.055, "easy_plane_at_right_angles_to": "c", "direction_is_clear_of_the_k_point_error": true, "field_that_turns_it_out_of_the_plane_T": 0.38, "spin_magnetisation_T": 0.71, "orbital_moments_μB": {"spins along c": {"Mn1": 0.012, "Mn2": 0.013, "Pd1": 0.024, "Pd2": 0.001, "Pd3": 0.014, "Pd4": 0.022, "Pd5": 0.011}, "spins along [110]": {"Mn1": 0.012, "Mn2": 0.014, "Pd1": 0.03, "Pd2": 0.004, "Pd3": 0.015, "Pd4": 0.019, "Pd5": 0.007}}}, "structure": {"cell": {"a": 3.945, "c": 15.621}, "sites": [["Mn", "1a", 0, 0, 0], ["Mn", "2g", 0, 0, 0.2449], ["Pd", "1c", 0.5, 0.5, 0], ["Pd", "1d", 0.5, 0.5, 0.5], ["Pd", "2h", 0.5, 0.5, 0.2466], ["Pd", "4i", 0, 0.5, 0.1227], ["Pd", "4i", 0, 0.5, 0.3703], ["Sb", "1b", 0, 0, 0.5]], "relaxed_in": "r²SCAN", "starting_structure": "a calculated one from the Alexandria database"}, "ground_state": {"method": "r²SCAN", "program": "dft", "energy_above_hull_meV_per_atom": 9, "magnetic_order": "ferromagnetic", "kind_of_order_is_decided_in_this_method": false}, "notes_on_the_results": {"notes": ["Spin–orbit coupling is added to the collinear state by second variation. In r²SCAN the spin moments within atomic spheres are Mn1 4.17, Mn2 4.21, Pd1 0.31, Pd2 0.04, Pd3 0.20, Pd4 0.26, Pd5 0.11 μB. The magnetic atoms are taken to be those of Mn1 and Mn2.", "The spins lie in the plane at right angles to c. Along c they cost 0.055 meV per magnetic atom more, so K = −0.108 MJ/m³, to within about 0.045 from the k-points and how they are summed.", "In meV per magnetic atom, the energy along [110] less that along c is made of −0.049 from spin–orbit coupling in second variation with smearing, +0.026 from removing the smearing and −0.032 from the dipolar fields between the atoms (without a sample's shape). Half the change in each element's spin–orbit energy is Mn +0.001, Pd −0.077, Sb +0.019. That splits what two elements cause together equally between them, and would add up to the first part if second order were exact. The shares leave out what removing the smearing adds, so they are at best a rough guide to which element causes the anisotropy.", "Orbital moments are means over a site's atoms, projected on orthogonalised (Löwdin) atomic orbitals, in second variation, and positive where parallel to the atom's spin.", "As a magnet it has no easy axis, and so no magnetic hardness.", "The dipolar part is summed over the spin density of the run without spin–orbit coupling. It leaves out each atom's field on itself, taking an atom to be all the points that lie nearest to it. With touching spheres as the atoms, it would be −0.0317 meV per magnetic atom, in place of −0.0316.", "In its projected form, r²SCAN sees the spin density only along the direction that is being tested, so a tilt of the spins away from that direction has no exchange field.", "The finest k-mesh has 1,600 points. The directions' energies are summed on it by tetrahedra, which have no smearing but converge more slowly with the k-mesh. The density, the spin and orbital moments and the elements' shares have a Gaussian smearing of 0.1 eV. The PAW data and the cutoff, of 528 eV, are the defaults of the DFT code.", "The remaining notes are on the crystal's structure and ground state.", "The magnetic order is undecided, since the lowest states are too close to rank with confidence."]}, "run_times": {"this_property": ["r²SCAN single point (16 atoms, 200 k-points, spin-polarised): 33 s on 8 vCPUs (Intel Xeon).", "NumPy and SciPy, dipolar sum over the spin density: 8 s on 8 vCPUs (Intel Xeon).", "r²SCAN single point with force-theorem magnetic anisotropy, continued from the converged state (16 atoms, 200 k-points, 1,600-point k-mesh for the non-self-consistent bands, spin-polarised): 5.7 min on 8 vCPUs (Intel Xeon).", "Together these used 51 vCPU-minutes."]}}